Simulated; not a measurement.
{"property": "core-level binding energies and their shifts (XPS)", "surface": "amorphous InGaZnO₄ with 6.9 OH per nm²", "species": "What this step leaves on the surface.", "step": "Co-reactant's ligand exchange, on amorphous InGaZnO₄ with 6.9 OH per nm²: first GaMe₃ binds at O–H and loses Me as CH₄; and in this step H₂O replaces the grafted group's Me with OH, releasing CH₄", "equation": "O–GaMe₂* + H₂O → O–GaMe(OH)* + CH₄", "notation": "A star marks what is bound to the surface. The atoms before a grafted atom count the surface's hydrogens that its ligands have taken, and it may be bonded to more. Me is methyl.", "molecules": ["GaMe₃, trimethylgallium (TMGa)", "H₂O, water", "CH₄, methane"], "structure_from": "r²SCAN+rVV10 in our DFT code relaxed it, after a search with a learned potential. In that functional the step's energy is -1.33 eV, where a negative one is downhill. That doesn't show that the step occurs, and the product may have lower forms.", "series": ["Core levels after a step on several surfaces: first GaMe₃ binds at X–H and loses Me as CH₄; and in this step H₂O replaces the grafted group's Me with OH, releasing CH₄, changing the surface", "Core levels after a step on amorphous InGaZnO₄ with 6.9 OH per nm²: first MMe₃ binds at O–H and loses Me as CH₄; and in this step H₂O replaces the grafted group's Me with OH, releasing CH₄, changing the central atom M", "Core levels after a step on amorphous InGaZnO₄ with 6.9 OH per nm²: first GaL₃ binds at O–H and loses L as HL; and in this step H₂O replaces the grafted group's L with OH, releasing HL, changing the ligand L"], "slab": "The slab was cut from a glass that the learned potential PET-MAD-S 1.6 quenched from the melt, and that r²SCAN+rVV10 relaxed to zero stress. Its lower part is held, and carries three split water molecules. That potential placed the water, and annealed the slab, and r²SCAN+rVV10 then chose among several forms. Here its cell has 56 O, 12 Zn, 12 In, 13 Ga, 17 H and C in all, on 1.16 nm², which makes 0.86 of the added species per nm². This is one patch of 1.2 nm² of one glass, whose sites differ from each other and from other patches'. The clean face is metastable, as a rearranged form of a slab of 105 atoms lies about 0.4 eV lower in r²SCAN+rVV10.", "definition": "A binding energy is the energy that takes one electron out of that atom's core shell, with the other electrons relaxed and the nuclei held, as in the main line of an X-ray photoelectron spectrum (XPS). It counts from the clean face's vacuum level, with the substrate's own lines held where they are on the clean face, as spectra are aligned in practice. A measured spectrum counts from the sample's Fermi level, and so lies several eV lower, so it's the distances between the lines here, the substrate's included, that compare with one. A shift is this line less the other, so that a positive one is a higher binding energy. Its initial-state part is the change in the depth of the shell's Kohn–Sham level without a hole, and its final-state part is the rest, which is negative where the hole is better screened. Satellites, multiplets and vibrations are left out.", "method": "Plane-wave PAW DFT in VASP 6.6.1, in r²SCAN, HSE06 and PBEsol, all on that one structure, with a cutoff of 450 eV, real-space projectors, Gaussian smearing of 0.05 eV, the Γ point, and the Coulomb kernel cut off across the vacuum. The PAW files are O, Zn, In_d, Ga_d, H and C. Each energy is the difference of two self-consistent total energies, with and without the hole (ΔSCF). The hole is spherical and has no spin, and the rest of the core is frozen. The runs have no spin. The electron leaves the slab. Our own classical correction turns the thin slab, with a hole in every cell, into a thick solid with one hole. It treats the hole as a charge in a layered dielectric (after Komsa and Pasquarello, Phys. Rev. Lett. 110, 095505, 2013), whose permittivity is the slab's own answer to a field in r²SCAN. With a hole the bands' fillings are held, with few or no empty bands, so VASP's warnings of too few bands and of their order are expected. The energy is minimised until a step gains under 3 meV, or for at most 16 steps (twice, if those still gain over 30), in PBEsol from the ground state's orbitals, and then in each other functional from the last one's. That aims at the state which grows out of the ground state, though where the hole pulls an empty level down, electrons can drift into it. Charges are Bader's, from critic2, and count the hole's own. They're only a rough guide to a shift, since a hole makes its atom's basin swell, and the border between two atoms of one element moves easily. So a species' gain of Bader electrons overstates what the hole draws from the slab, most of all where its atom is bonded to the surface. A bond here is a distance within about 0.4 Å of the sum of two covalent radii.", "scale": "The calculation gives only differences, so each functional is made to match one measured line of each element, which no shift depends on: Ga 2p3/2 at 1116.4 eV from the Fermi level in gallium (as given by the X-Ray Data Booklet), with HSE06 made to match r²SCAN on GaMe3 gas instead; O 1s at 539.9 eV in H2O gas (as given by Ozaki et al., 2016); C 1s at 290.84 eV in CH4 gas (as given by Wang and Chong, 2025); In 3d5/2 at 443.9 eV from the Fermi level in indium (as given by the X-Ray Data Booklet), with HSE06 made to match r²SCAN on InMe3 gas instead; Zn 2p3/2 at 1021.8 eV from the Fermi level in zinc (as given by the X-Ray Data Booklet), with HSE06 made to match r²SCAN on ZnMe2 gas instead. ", "known_errors": "Our lab check was on OH, water and small molecules on oxides, half of them on TiO₂. r²SCAN missed 14 measured shifts between two lines of one element in one sample by 0.30 eV on average, or 11% of their mean size (HSE06 by 0.31 eV and PBEsol by 0.29 eV), and by 1.1 at most, and had the right sign in 14 of the 14 of 0.2 eV or more. It missed 4 distances between lines of unlike elements by 0.34 eV on average, or 0.16% (HSE06 by 0.26 eV and PBEsol by 0.53 eV), and by 0.5 at most. That met our own marks. It had no case like this one, with such a species on this sort of substrate, so these values' errors may be larger. The scale of Ga, In and Zn is set in a metallic crystal, and carries over to other materials less well. On such scales r²SCAN's binding energies of gases were off from measurements by -0.1 to +0.1 eV for Sn, -1.2 to -0.3 eV for Ti, -1.1 to -0.3 eV for Cr, +0.3 to +0.4 eV for Fe and +0.2 to +0.9 eV for Co (at most 0.3%), and no other element was tested. A distance between such a line and another element's has that error too, and shifts between like compounds should be surer. On the molecules by which we chose the PAW files, r²SCAN's shifts differed on average from those of all-electron PySCF, whose whole core relaxes, by 0.04 eV for Ga (2%; 4 molecules; 0.29 eV in the final-state part alone), 0.03 eV for O (2%; 8 molecules; 0.05 eV in the final-state part alone), 0.05 eV for C (1%; 10 molecules; 0.03 eV in the final-state part alone), 0.04 eV for In (2%; 3 molecules; 0.08 eV in the final-state part alone) and 0.14 eV for Zn (6%; 3 molecules; 0.29 eV in the final-state part alone). In tests on a few insulators and semiconductors, a line moved by 0.03 eV on average and 0.16 at most with the holes twice as far apart, at the same coverage (21 holes, in PBEsol); by 0.03 eV on average and 0.10 at most with a thicker slab (9 holes, in PBEsol); by 0.01 eV on average and 0.08 at most with a finer k-mesh (15 holes, in PBEsol); by 0.03 eV on average and 0.13 at most with a cutoff of 600 eV and exact projectors (9 holes, in r²SCAN). Between our thin slabs of one compound, the distance of the substrate's own lines from each other varies by up to about 0.4 eV (0.7 in SrTiO₃). No shift of a surface species from a free molecule was checked against measurements, and such a one also has the error of the face's vacuum level. The lines are for this coverage, and include the field of the species in the other cells. In three PBEsol tests outside metals, a quarter of the coverage moved a line by 0.14 to 0.37 eV, or 14 to 27% of the species' change to the vacuum level. A line also depends on its structure: bonds 0.02 Å shorter moved one molecule's Hf 4f by 0.22 eV.", "doubts_on_the_structure": ["Each line's atom is described by its bonds in the structure that was used."], "substrate": {"about": "Its own lines are of a hole on one atom near the clean slab's middle, which is only 5 Å under its outermost atoms, moved by their initial-state shifts to the mean of that element's atoms there.", "binding_energy_eV": {"In 3d5/2": {"r²SCAN": 448.97, "HSE06": 449.05, "PBEsol": 448.82}, "Ga 2p3/2": {"r²SCAN": 1121.72, "HSE06": 1121.84, "PBEsol": 1121.49}, "Zn 2p3/2": {"r²SCAN": 1025.85, "HSE06": 1025.97, "PBEsol": 1025.75}, "O 1s": {"r²SCAN": 534.55, "HSE06": 534.54, "PBEsol": 534.64}}, "standard_deviation_of_those_atoms'_levels_in_r²SCAN_eV": {"In": 0.35, "Ga": 0.36, "Zn": 0.21, "O": 0.43}, "electronic_permittivity_in_the_slab's_middle_in_r²SCAN": 4.0, "change_of_the_vacuum_level_from_the_clean_face's_in_r²SCAN_eV": -0.31}, "lines": [{"line": "Ga 2p3/2", "atom": "Ga1", "which_is": "Ga in CH4GaO, bonded to C and O, and to 2 O of the surface", "atoms_like_it_with_itself": 1, "bond_lengths_ang": {"C": [1.93], "O": [1.99], "surface O": [1.84, 1.87]}, "height_over_the_clean_face's_outermost_heavy_atom_ang": 0.8, "binding_energy_eV": {"r²SCAN": 1122.44, "HSE06": 1122.55, "PBEsol": 1122.27}, "shifts": [{"from": "the substrate's own line", "eV": {"r²SCAN": 0.72, "HSE06": 0.71, "PBEsol": 0.78}, "initial-state_part_in_r²SCAN_eV": 0.44, "final-state_part_in_r²SCAN_eV": 0.28}, {"from": "free GaMe3's Ga bonded to 3 C", "eV": {"r²SCAN": -0.72, "HSE06": -0.61, "PBEsol": -0.8}, "initial-state_part_in_r²SCAN_eV": 0.08, "final-state_part_in_r²SCAN_eV": -0.8}], "in_r²SCAN": {"bader_charge_without_and_with_the_hole_e": [1.67, 2.01], "species'_gain_of_bader_electrons_with_the_hole": 0.36, "correction_for_the_hole's_images_already_included_eV": 3.0}}, {"line": "O 1s", "atom": "O2", "which_is": "O in CH4GaO, bonded to H and Ga, and to Ga of the surface", "atoms_like_it_with_itself": 1, "bond_lengths_ang": {"H": [0.96], "Ga": [1.99], "surface Ga": [1.91]}, "height_over_the_clean_face's_outermost_heavy_atom_ang": 0.6, "binding_energy_eV": {"r²SCAN": 537.67, "HSE06": 537.69, "PBEsol": 537.59}, "shifts": [{"from": "the substrate's own line", "eV": {"r²SCAN": 3.13, "HSE06": 3.16, "PBEsol": 2.95}, "initial-state_part_in_r²SCAN_eV": 1.5, "final-state_part_in_r²SCAN_eV": 1.63}, {"from": "free H2O's O bonded to 2 H", "eV": {"r²SCAN": -2.23, "HSE06": -2.21, "PBEsol": -2.31}, "initial-state_part_in_r²SCAN_eV": 0.66, "final-state_part_in_r²SCAN_eV": -2.89}], "in_r²SCAN": {"bader_charge_without_and_with_the_hole_e": [-1.27, -0.82], "species'_gain_of_bader_electrons_with_the_hole": 0.25, "correction_for_the_hole's_images_already_included_eV": 2.97}}, {"line": "C 1s", "atom": "C3", "which_is": "C in CH4GaO, bonded to 3 H and Ga", "atoms_like_it_with_itself": 1, "bond_lengths_ang": {"H": [1.09, 1.09, 1.09], "Ga": [1.93]}, "height_over_the_clean_face's_outermost_heavy_atom_ang": 2.7, "binding_energy_eV": {"r²SCAN": 289.45, "HSE06": 289.52, "PBEsol": 289.48}, "shifts": [{"from": "free GaMe3's C bonded to 3 H and Ga", "eV": {"r²SCAN": -0.12, "HSE06": -0.07, "PBEsol": -0.19}, "initial-state_part_in_r²SCAN_eV": 0.74, "final-state_part_in_r²SCAN_eV": -0.86}], "in_r²SCAN": {"bader_charge_without_and_with_the_hole_e": [-0.45, -1.21], "species'_gain_of_bader_electrons_with_the_hole": 0.23, "correction_for_the_hole's_images_already_included_eV": 3.29}}, {"line": "O 1s", "atom": "O4", "which_is": "surface O bonded to Zn and Ga, and to Ga of the species", "atoms_like_it_with_itself": 1, "bond_lengths_ang": {"Zn": [1.88], "Ga": [1.96], "species Ga": [1.84]}, "height_over_the_clean_face's_outermost_heavy_atom_ang": -0.6, "binding_energy_eV": {"r²SCAN": 535.08, "HSE06": 535.06, "PBEsol": 535.23}, "shifts": [{"from": "the substrate's own line", "eV": {"r²SCAN": 0.54, "HSE06": 0.52, "PBEsol": 0.58}, "initial-state_part_in_r²SCAN_eV": -0.04, "final-state_part_in_r²SCAN_eV": 0.58}], "in_r²SCAN": {"bader_charge_without_and_with_the_hole_e": [-1.28, -0.78], "correction_for_the_hole's_images_already_included_eV": 2.82}}, {"line": "Ga 2p3/2", "atom": "Ga5", "which_is": "surface Ga bonded to 3 O, and to O of the species", "atoms_like_it_with_itself": 1, "bond_lengths_ang": {"O": [1.81, 1.83, 1.87], "species O": [1.91]}, "height_over_the_clean_face's_outermost_heavy_atom_ang": -1.1, "binding_energy_eV": {"r²SCAN": 1122.53, "HSE06": 1122.68, "PBEsol": 1122.28}, "shifts": [{"from": "the substrate's own line", "eV": {"r²SCAN": 0.81, "HSE06": 0.84, "PBEsol": 0.79}, "initial-state_part_in_r²SCAN_eV": 0.32, "final-state_part_in_r²SCAN_eV": 0.49}], "in_r²SCAN": {"bader_charge_without_and_with_the_hole_e": [1.91, 2.31], "correction_for_the_hole's_images_already_included_eV": 2.73}}, {"line": "O 1s", "atom": "O6", "which_is": "surface O bonded to Ga and In, and to Ga of the species", "atoms_like_it_with_itself": 1, "bond_lengths_ang": {"Ga": [1.96], "In": [2.08], "species Ga": [1.87]}, "height_over_the_clean_face's_outermost_heavy_atom_ang": -0.4, "binding_energy_eV": {"r²SCAN": 535.02, "HSE06": 535.02, "PBEsol": 535.11}, "shifts": [{"from": "the substrate's own line", "eV": {"r²SCAN": 0.47, "HSE06": 0.49, "PBEsol": 0.47}, "initial-state_part_in_r²SCAN_eV": 0.08, "final-state_part_in_r²SCAN_eV": 0.39}], "in_r²SCAN": {"bader_charge_without_and_with_the_hole_e": [-1.29, -0.79], "correction_for_the_hole's_images_already_included_eV": 2.8}}], "agreement_of_the_functionals": {"shifts_whose_sign_they_agree_on": 7, "shifts_whose_sign_they_disagree_on": 0, "other_shifts_within_0.1_eV_of_zero_in_one_or_more": 1, "their_mean_span": "0.10 eV, or 9% of the shifts' mean size"}, "clean_face's_top_atoms'_binding_energies_in_r²SCAN_eV": ["O bonded to H, Ga and In, 2.7 Å deep: 535.99", "O bonded to H, Ga and In, 0.3 Å deep: 537.20", "Ga bonded to 4 O, 2.0 Å deep: 1121.90", "Ga bonded to 4 O, 2.5 Å deep: 1122.23", "O bonded to H and Ga, 0.0 Å deep: 536.09", "O bonded to H and Ga, 0.4 Å deep: 536.46", "O bonded to H and 2 Zn, 1.8 Å deep: 536.45", "O bonded to H, In and Zn, 0.5 Å deep: 535.83", "Ga bonded to 5 O, 1.8 Å deep: 1122.26"], "structure": {"about": "In Å, with z along the outward normal. The atoms with lines are numbered, and the rest of the species and the slab's nearest atoms follow.", "cell_ang": [[10.829, 0.0, 0.0], [0.318, 10.751, 0.0], [0.0, 0.0, 25.0]], "atoms": ["Ga1 0.00 0.00 0.00", "O2 -1.98 0.05 -0.20", "C3 0.46 0.04 1.88", "O4 0.14 1.24 -1.35", "Ga5 -2.64 0.66 -1.89", "O6 0.79 -1.23 -1.17", "H 0.15 -0.88 2.36", "H -0.04 0.88 2.37", "H 1.53 0.15 2.00", "H -2.60 -0.37 0.39", "O -4.36 0.10 -1.95", "O -2.37 2.43 -2.24", "O -1.50 -0.40 -2.94", "Zn -0.46 2.94 -1.89", "Ga 0.43 -0.12 -2.74", "In 1.64 -2.86 -2.17", "H -4.78 0.49 -2.73", "H 1.95 1.82 -3.17", "O 1.45 1.16 -3.70", "O 1.24 -1.42 -3.87", "Ga -2.16 -2.09 -3.34", "O -0.86 -3.35 -2.88", "H 3.98 -1.52 -1.43", "Ga -3.66 3.71 -2.64", "O 3.82 -2.26 -2.03", "O -3.39 0.22 -5.10", "O 0.16 4.08 -3.41", "O -0.68 4.64 -0.89"]}, "run_times": ["the ground state of a slab in VASP, in PBEsol and then r²SCAN and then HSE06, with its answer to a field (111 atoms): 1,812 s on 16 vCPUs (AMD EPYC).", "a core hole of a slab in VASP, in PBEsol and then r²SCAN and then HSE06, 6 runs (111 atoms): 1,068 to 1,452 s each on 16 vCPUs (AMD EPYC, Intel Xeon)."]}